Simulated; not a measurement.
{"property": "adsorption energy", "adsorbate": "AlMe2Cl", "adsorbate_name": "chlorodimethylaluminium", "adsorbate_formula": "C2H6AlCl", "surface": "bare Rh(111)", "series": ["Adsorption of the methylaluminium chlorides on bare Rh(111), changing the number of Cl", "Adsorption of compounds of Al on bare Rh(111), changing the ligands", "Adsorption of AlMe2Cl on the close-packed faces of bare metals, changing the metal"], "definition": "The energy of the slab with one adsorbate, less those of the relaxed clean slab and the free adsorbate, so that a negative one means binding. It has no zero-point, thermal or spin–orbit term.", "method": "Plane-wave PAW DFT, with a dipole correction and Gaussian smearing of 0.2 eV, extrapolated to none. r²SCAN+rVV10 relaxed the slabs at a cutoff of 570 eV with a shifted 2×2 mesh, and their energies are single points with a Γ-centred 3×3 mesh. rev-vdW-DF2 and vdW-DF2 each relaxed the lowest structure and its references again, with no search of its own (so a looser form may be lower in it) and with the slab scaled to its own lattice, at 510 eV (570 for vdW-DF2). The free adsorbate is in a box, at Γ with 0.01 eV of smearing, relaxed from a conformer that the learned potential OrbMol chose. The DFT code's cutoffs are the middle of a smooth edge, and its single points have its search for lower electronic states. The slab's runs have no spin, though r²SCAN+rVV10 would lower the clean one's free energy at this smearing by 0.10 eV by making it magnetic, which is probably an artefact.", "slab": "The slab was cut from the bulk crystal, with 4 atomic layers. The lowest 2 are held at the bulk's places. Its cell has 64 Rh, and one adsorbate on one side, which is 1.01 per nm².", "search": "The learned potential PET-MAD with D3 and another learned potential proposed poses from 240 starts and 48 further moves. DFT took a few steps in 9 trials, and went on to relax 8. The search was for the whole molecule, and didn't look for its reactions, whose products may lie much lower. Whichever whole structure was lowest was relaxed further, with a tolerance of 0.005 eV/Å, and 1 that then reacted was dropped, with any similar ones. Starts were put in contact, so a barrier may lie between the gas and a structure here.", "known_errors": "Against 16 measured energies of NH₃ and small organic molecules on Cu, Ag, Au and Pt, r²SCAN+rVV10 failed our check. It missed them by 0.22 eV on average (31% of their mean), always binding too strongly, and changes between like cases by 0.22 eV (42%). The other methods' errors in the energies were 11% in rev-vdW-DF2, 34% in vdW-DF2 and 55% in RPBE (4 cases). None of those adsorbates had Al or Cl. Against the RPA on its own structures, on Cu, Ru, Mo and TiN, r²SCAN+rVV10 bound molecules more strongly by 0.42 eV on average (44%, in 38 cases), and atoms and radicals by 0.45 eV (12%, in 17). rev-vdW-DF2 did so by 21% and 13%. In 70 random cases, two searches that were at least as thorough as this one differed by over 0.05 eV in five (by up to 1.2 eV, or about 50%), and in a sixth only one of them found a minimum with the molecule whole. So a lower structure is missed in a few per cent or more. In 25 cases, 1.3 to 2 times the area moved the energy by 0.02 eV on average (1%), and 0.19 at most. On ten metallic faces two more held layers moved CO's and O's energies by 0.06 eV on average (2%), and by 0.13 at most.", "notes": ["The energies count from a single molecule, but its vapour can be largely dimers or larger clusters, from which it would bind less strongly."], "adsorption_energy_eV": {"r²SCAN+rVV10": -2.38, "rev-vdW-DF2": -1.96, "vdW-DF2": -0.86}, "agreement": "The 3 functionals agree on the sign. They span 1.52 eV, or 64% of r²SCAN+rVV10's value.", "the_same_from_half_of_[AlMe2Cl]2_eV": {"r²SCAN+rVV10": -1.66, "rev-vdW-DF2": -1.31, "vdW-DF2": -0.34}, "lower_product_from_another_start": {"about": "So in r²SCAN+rVV10 the whole adsorbate is at best metastable. The barrier to this wasn't calculated and may be high, and other products may lie lower.", "binding": "It is split into CH3AlCl (bonded to the surface's Rh) and CH3 (bonded to the surface's Rh). Within the adsorbate 1 Al–C bond opened.", "energy_from_the_same_zero_eV": {"r²SCAN+rVV10": -2.53, "rev-vdW-DF2": -2.17, "vdW-DF2": -1.15}}, "log10_of_the_desorption_rate_per_s": {"about": "Only an estimate, which takes the binding energy for the barrier. Its prefactor of 1e16 per second is assumed, and could be off by two or three powers of ten. Each 0.1 eV of error in the energy is about another, and r²SCAN+rVV10 mostly binds too strongly, so the true rate is probably higher, and may lie outside the range. A reaction may come first.", "150 °C": {"r²SCAN+rVV10": -12, "range_over_the_functionals": [-12, 6]}, "300 °C": {"r²SCAN+rVV10": -5, "range_over_the_functionals": [-5, 8]}}, "in_r²SCAN+rVV10": {"geometry": {"about": "A bond here is a distance within 0.4 Å of the sum of two covalent radii, or 0.3 Å with H.", "binding": "Its Al is bonded to 3 Rh of the surface; 2 of its C are each bonded to 1 Rh of the surface.", "bonds_to_the_surface": {"adsorbate Al (which had bonds to 2 C and 1 Cl) to surface Rh": {"ang": [2.45, 2.45, 2.45], "bond_index_ICOBI": [0.31, 0.3, 0.42]}, "adsorbate C (which had bonds to 1 Al and 3 H) to surface Rh": {"ang": [2.17, 2.17], "bond_index_ICOBI": [0.47, 0.47]}}, "height_of_its_lowest_Al_over_the_outermost_Rh_ang": 1.97, "its_most_changed_bonds_free_and_adsorbed_ang": {"Al–C": [[1.937, 2.243], [1.937, 2.237]], "C–H": [[1.091, 1.11], [1.093, 1.11], [1.091, 1.096], [1.094, 1.091]]}, "angles_free_and_adsorbed_deg": {"at its bonded Al": [[116.4, 116.5, 127.1], [102.4, 103.0, 104.9]]}, "largest_move_in_the_slab_but_for_H_ang": {"Rh": 0.21}, "shortest_distance_to_its_periodic_images_ang": 5.47}, "parts_of_the_energy_eV": {"straining_the_slab": 0.33, "straining_the_adsorbate": 3.13, "between_its_periodic_images_without_the_slab": 0.0, "joining_the_two_in_those_shapes": -5.84}, "rVV10's_term_within_the_whole_eV": -0.57, "bader_charges_e": {"net_on_the_adsorbate's_atoms": 0.71, "at_its_closest_bonds_before_and_after": {"adsorbate Al (which had bonds to 2 C and 1 Cl)": [2.36, 2.33], "adsorbate C (which had bonds to 1 Al and 3 H)": [-0.77, -0.43], "surface Rh": [-0.06, -0.17]}}, "dipole_of_the_free_adsorbate_debye": 2.09, "work_function_clean_and_covered_eV": [5.23, 5.02], "d_band_centre_of_the_clean_site_from_the_fermi_level_eV": {"Rh": -1.91}, "structure": {"about": "In Å, from the slab's nearest atom, with z along the outward normal.", "cell_ang": [[10.714, 0.0, 0.0], [-5.357, 9.279, 0.0], [0.0, 0.0, 27.0]], "adsorbate": ["Al -1.52 -0.72 1.78", "C -1.25 -2.92 2.10", "H -2.20 -3.32 2.44", "H -0.86 -2.32 2.94", "H -0.51 -3.73 2.05", "C 0.52 0.16 2.10", "H 0.16 -0.43 2.97", "H 0.44 1.20 2.41", "H 1.58 -0.13 2.07", "Cl -2.56 -0.13 3.53"], "nearest_atoms_of_the_slab": ["Rh 0.00 0.00 0.00", "Rh -1.38 -2.39 0.00", "Rh -2.76 0.00 -0.20", "Rh -0.03 -4.68 -0.21", "Rh 2.66 -0.02 -0.21", "Rh 1.30 2.31 -0.22", "Rh -2.73 -4.67 -0.22", "Rh 1.33 -2.36 -0.21", "Rh -1.39 2.32 -0.20", "Rh -4.08 -2.35 -0.20"]}}, "as_the_other_functionals_relaxed_it": {"rev-vdW-DF2": {"lattice_longer_by_percent": 0.6, "bond_from_its_Al_to_Rh_ang": 2.46}, "vdW-DF2": {"lattice_longer_by_percent": 4.3, "bond_from_its_Al_to_Rh_ang": 2.5}}, "orbital_levels_from_the_vacuum_eV": {"about": "An empty level within 1.2 eV of the vacuum is left out.", "r²SCAN+rVV10": {"free_adsorbate": {"highest_filled": -6.88}}}, "runs_below": "They are those on the slab with its adsorbate, and any that ran out of memory. The references' had like inputs, and are left out with their warnings. The first steps were stopped after six on purpose, which the DFT code can call a failure.", "run_times": ["relaxations with a learned potential, and not DFT (74 atoms): 38 s on one shared H100.", "search for poses with the learned potential PET-MAD-S 1.6.0 and D3 (74 atoms): 702 s on 16 vCPUs (AMD EPYC).", "r²SCAN+rVV10 first steps from several poses in the DFT code, 2 runs (74 atoms): 771 to 844 s each on 8 vCPUs (AMD EPYC).", "r²SCAN+rVV10 relaxation, 10 runs (74 atoms): 70 to 637 s each on 8 vCPUs (AMD EPYC).", "r²SCAN+rVV10 single point, 4 runs (74 atoms): 294 to 984 s each on 8 vCPUs (AMD EPYC, Intel Xeon).", "rev-vdW-DF2 relaxation, 2 runs (74 atoms): 142 to 168 s each on 8 vCPUs (AMD EPYC).", "rev-vdW-DF2 single point, 2 runs (74 atoms): 99 to 105 s each on 8 vCPUs (AMD EPYC).", "vdW-DF2 relaxation, 2 runs (74 atoms): 179 to 431 s each on 8 vCPUs (AMD EPYC).", "vdW-DF2 single point, 2 runs (74 atoms): 103 to 112 s each on 8 vCPUs (AMD EPYC).", "run in the DFT code that needed more memory: 62 s on 8 vCPUs (AMD EPYC)."]}